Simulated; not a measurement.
{"formula": "AlPS4", "space_group": "I222", "property": "band gap", "method": {"name": "HSE06, without phonons or spin–orbit coupling, but for the values that name the coupling", "program": "dft", "known_error": "In our tests on 150 semiconductors to which it gave 1 to 4 eV, HSE06 missed the measured gap by 0.3 eV on average, and was up to about 1 eV too narrow in ionic ones."}, "notes": ["HSE06's band edges were sought on its k-mesh, at points where the ground state's bands lie at or near their edges, and where its own levels pointed to a narrower gap. So a place that symmetry doesn't fix is usually taken from those bands, and is only rough.", "Coordinates of k are in the reciprocal axes of the conventional cell."], "values": {"band_gap_eV": 3.55, "gap_type": "indirect", "valence_top_at": "near k = (0, 0.58, 0)", "conduction_bottom_at": "zone-boundary point k = (0, 0, 1)", "least_direct_gap_eV": 3.75, "least_direct_gap_at": "zone-boundary point k = (0, 0, 1)", "band_gap_with_spin_orbit_eV": 3.55}, "structure": {"cell": {"a": 5.652, "b": 5.681, "c": 9.124}, "sites": [["Al", "2a", 0, 0, 0], ["P", "2b", 0.5, 0, 0], ["S", "8k", 0.2233, 0.2941, 0.3765]], "relaxed_in": "r²SCAN+rVV10", "starting_structure": "a calculated one from the Materials Project"}, "ground_state": {"method": "r²SCAN+rVV10", "program": "dft", "energy_above_hull_meV_per_atom": 10, "band_gap_eV": 2.75, "magnetic_order": "none"}, "notes_on_the_results": {"notes": ["Spin–orbit coupling doesn't change the gap in r²SCAN on this structure, and so is taken not to change HSE06's.", "The remaining notes are on the crystal's structure and ground state.", "The crystal lies 10 meV per atom above another structure of this formula, one built by analogy with a form of GaPS₄, in space group P2_1/c."]}, "run_times": {"this_property": ["HSE06 single point with band energies (6 atoms, 4×4×4 k-mesh, bands at 1 k-point): 13 s on 16 vCPUs (AMD EPYC).", "r²SCAN single point, 2 runs (6 atoms): 5 s (72 k-points) and 7 s (245 k-points) on 4 vCPUs (AMD EPYC).", "r²SCAN single point with band energies, 3 runs (6 atoms, 72 k-points): from 6 s (bands at 20 k-points) to 8 s (bands at 74 k-points) on 4 vCPUs (AMD EPYC), summing to 20 s.", "r²SCAN+SOC single point with band energies (6 atoms, 72 k-points, with a search for the band edges over many further k-points): 11 s on 16 vCPUs (AMD EPYC).", "Together these used 8.5 vCPU-minutes.", "Of these, the runs added for a study of the band edges with spin–orbit coupling (methods run: r²SCAN, r²SCAN+SOC) used 5.1 vCPU-minutes.", "A calculation may also rest on runs that weren't added for it."]}}